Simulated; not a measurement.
{"formula": "BaSn2Cl6", "space_group": "C2/m", "property": "spin–orbit splittings at the band edges", "method": {"name": "r²SCAN with spin–orbit coupling", "program": "dft", "known_error": "In our tests on 11 semiconductors with no atom heavier than tellurium, r²SCAN's split-off energies were typically 5% under the measured ones (in Carrier and Wei, arXiv:cond-mat/0403409), while its gaps are usually too narrow, and its spin splittings have had only one test against measurement (Sakano et al., arXiv:1205.3005)."}, "notes": ["The bands, and so the gap, were made self-consistent with spin–orbit coupling, with no atom moved.", "The crystal has an inversion, which with time reversal keeps every level twofold, so no band's spins are split.", "Coordinates of k are in the reciprocal axes of the conventional cell.", "The remaining notes are on the crystal's structure and ground state.", "The gap of a halide in r²SCAN+rVV10 is typically 25 to 35% too narrow, by our tests."], "caution": "The crystal's structure or ground state is in some doubt; see the notes after the results.", "values": {"r²SCAN_gap_without_the_coupling_eV": 3.51, "r²SCAN_gap_with_the_coupling_eV": 3.45, "valence_top_at": "near k = (0, 0.43, 0.5)", "conduction_bottom_at": "near k = (0.01, 0.4, −0.47)", "valence_spin_splitting_meV": 0, "valence_spin_splitting_coefficient_α_eV_Å": 0, "conduction_spin_splitting_meV": 0, "conduction_spin_splitting_coefficient_α_eV_Å": 0}, "structure": {"cell": {"a": 11.079, "b": 5.437, "c": 9.778, "beta": 114.28}, "sites": [["Ba", "2a", 0, 0, 0], ["Sn", "4i", 0.2201, 0, 0.6545], ["Cl", "4i", 0.0012, 0, 0.6789], ["Cl", "4i", 0.2889, 0, 0.293], ["Cl", "4i", 0.3329, 0, 0.9476]], "relaxed_in": "r²SCAN+rVV10", "starting_structure": "a calculated one from the Alexandria database"}, "ground_state": {"method": "r²SCAN+rVV10", "program": "dft", "energy_above_hull_meV_per_atom": 49, "magnetic_order": "none"}, "notes_on_the_results": {"notes": ["Without the coupling, neither edge is a threefold level that lies clear of the other bands, so no split-off energy is given.", "The remaining notes are on the crystal's structure and ground state.", "The crystal's relaxation moved far from the starting structure."]}, "run_times": {"this_property": ["r²SCAN single point, 2 runs (9 atoms): 5 s (50 k-points) and 9 s (192 k-points) on 4 vCPUs (AMD EPYC).", "r²SCAN single point with band energies, 3 runs (9 atoms, 50 k-points): from 8 s (bands at 30 k-points) to 24 s (bands at 78 k-points) on 4 vCPUs, summing to 46 s.", "r²SCAN+SOC single point with band energies (9 atoms, 50 k-points, with a search for the band edges over many further k-points): 15 s on 16 vCPUs (AMD EPYC).", "Together these used 8.0 vCPU-minutes."]}}